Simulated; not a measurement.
{"formula": "Au2Zn", "space_group": "I4/mmm", "property": "plasma frequency and Fermi velocity", "method": {"name": "r²SCAN", "program": "The DFT code and BoltzTraP2 26.3.1", "known_error": "In our tests on 28 metals, its plasma frequencies missed the measured ones by 13% in the median and were mostly too high, most of all in the magnets Fe and FeSn, at 1.7 and 2.6 times the measured."}, "notes": ["BoltzTraP2 interpolated the bands from 840 irreducible k-points. The sums over the Fermi surface are at 300 K, without spin–orbit coupling. The plasma frequency is Drude's, unscreened. All electrons are taken to have one mean free path λ, which isn't calculated. Correlations that make electrons heavier are left out."], "structure": {"cell": {"a": 3.013, "c": 10.744}, "sites": [["Au", "4e", 0, 0, 0.3458], ["Zn", "2a", 0, 0, 0]], "relaxed_in": "r²SCAN", "starting_structure": "a calculated one from the Alexandria database"}, "values": {"plasma_frequency_eV": 8.55, "rms_fermi_velocity_1e5_m_per_s": 13.4, "resistivity_times_mean_free_path_1e-16_ohm_m2": 9.22, "lowest_plasma_frequency_eV": 8.51, "highest_plasma_frequency_eV": 8.62, "resistivity_times_mean_free_path_along_best_axis_1e-16_ohm_m2": 9.13, "resistivity_times_mean_free_path_along_worst_axis_1e-16_ohm_m2": 9.41}, "ground_state": {"method": "r²SCAN", "program": "dft", "energy_above_hull_meV_per_atom": 7, "magnetic_order": "none"}, "notes_on_the_results": {"notes": ["The plasma frequency is 8.51 eV in the ab plane and 8.62 along c, with a root mean square of 8.55. On their own k-mesh, these sums have 0.25 states per eV and atom at the Fermi level.", "The resistivity times λ is 9.13 × 10⁻¹⁶ Ω m² in the ab plane and 9.41 along c, with a harmonic mean of 9.22.", "The remaining notes are on the crystal's structure and ground state.", "The crystal's relaxation began in space group Cmcm with 6 atoms in the primitive cell, and ended within 0.03 Å of the higher symmetry of space group I4/mmm."]}, "run_times": {"this_property": ["r²SCAN single point with band energies, 5 runs (3 atoms, 972 k-points): from 10 s (bands at 161 k-points) to 19 s (bands at 320 k-points) on 4 vCPUs (Intel Xeon), summing to 74 s.", "BoltzTraP2, band interpolation and Boltzmann transport, 3 runs (3 atoms, 3 bands): from 9 s (161 irreducible k-points) to 10 s (840 irreducible k-points) on 4 vCPUs (AMD EPYC), summing to 28 s.", "Together these used 6.8 vCPU-minutes."]}}